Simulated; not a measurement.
{"formula": "LaPd4GaAl2", "space_group": "R-3m", "property": "optical response and colour of a metal", "method": {"name": "r²SCAN", "program": "dft", "known_error": "In our tests on 21 metals, its reflectance near 633 nm missed the measured one by 4 percentage points in the median, but by 19 to 28 in copper, TiN and AuAl₂, and in an earlier test by 38 in VN."}, "notes": ["The spectrum is that of independent particles, without local fields or spin–orbit coupling. The free electrons' damping isn't calculated, but taken as 0.1 eV. The transitions between bands are smeared by 0.1 eV, and their lifetimes, which would smooth peaks and dips, are left out.", "A reflectance is a flat surface's at normal incidence, and the colour is that of its mirror reflection in daylight. They and ε are means over polarisations. The film is free-standing and has that mean ε, and the sunlight is AM1.5G. The sphere is far smaller than the wavelength, and a value for a range is a mean over photon energy.", "r²SCAN misplaces the f levels of La, so the transitions from or to them are unreliable.", "The lowest plasmon is taken as the first energy at which ε₁ rises through zero with an ε₂ under 2, or under 5 if that zero is sharp. The strongest peak of energy loss can lie far higher. Over 8 eV ε₁ often grazes zero, so the plasmon can be many eV wide, and another zero could have counted. Its energy hasn't been tested against measurement."], "structure": {"cell": {"a": 4.282, "c": 26.892}, "sites": [["La", "3a", 0, 0, 0], ["Pd", "6c", 0, 0, 0.1357], ["Pd", "6c", 0, 0, 0.4066], ["Ga", "3b", 0, 0, 0.5], ["Al", "6c", 0, 0, 0.2367]], "relaxed_in": "r²SCAN", "starting_structure": "a calculated one from the Alexandria database"}, "values": {"unscreened_plasma_energy_of_free_electrons_eV": 4.98, "least_unscreened_plasma_energy_over_polarisations_eV": 3.67, "polarisation_of_plasmon_and_onset": "across c", "lowest_plasmon_eV": 12.54, "interband_onset_eV": null, "reflectance_percent": {"450 nm": 43, "550 nm": 58, "633 nm": 71, "650 nm": 72}, "permittivity_at_633_nm": {"ε1": -11, "ε2": 9.6}, "interband_ε2": {"0.5 eV": 105, "0.75 eV": 47, "1 eV": 31, "1.25 eV": 26, "1.5 eV": 17, "2 eV": 8.7, "3 eV": 6.5, "5 eV": 6.6}, "plasmonic_quality_−ε1/ε2_at_633_nm": 1.2, "colour_CIELAB": {"L*": 81, "a*": 7, "b*": 16, "C*": 18}, "sunlight_absorbed_by_an_opaque_piece_percent": 33, "daylight_through_a_10_nm_film_percent": 45, "width_of_hyperbolic_range_eV": 0.0, "absorption_of_a_small_sphere_in_water_um2_per_um3": {"400 to 700 nm": 30, "700 to 1350 nm": 3.9}, "mean_interband_ε2_from_800_to_2500_nm": 39}, "ground_state": {"method": "r²SCAN", "program": "dft", "energy_above_hull_meV_per_atom": 98, "magnetic_order": "none"}, "notes_on_the_results": {"notes": ["The free electrons' plasma energy is 4.98 eV (5.5 across c and 3.7 along c). The plasmon is given for light polarised across c, where the crystal conducts best. That polarisation's ε₁ first rises through zero at 2.89 eV, but with an ε₂ of 6.6 that is too damped to count as a plasmon. The lowest zero that is sharp, or has little loss, is the plasmon at 12.54 eV.", "Up to 8 eV, the mean ε₂ of the transitions between bands has a local peak of 8.0 at 3.7 eV. For light polarised across c, the ε₂ of the transitions between bands is already over 1 at 0.3 eV, the lowest energy that is looked at, so no onset is given. A clear window, in which it stays under 1 just above the plasmon, is looked for only where the plasmon lies under 5 eV.", "The absorption of a small sphere of it in water has no strong, clear peak between 0.5 and 5 eV, but rises to 67 μm² per μm³ by 5 eV. The sphere's plasmon needs ε₁ near −3.5 and a small ε₂.", "From 2.90 eV to 5.89 eV, ε₁ is negative for one polarisation and positive for another, and that is the widest of several such stretches. But to count as hyperbolic it has to be larger in size than ε₂ in both, and no such range is 0.05 eV wide. Within that stretch it comes nearest at 3.15 eV, where ε is 1.5 + 7.1i across c and −1.3 + 6.5i along c."]}, "run_times": {"this_property": ["r²SCAN single point with independent-particle optics (8 atoms, 400 k-points, 127 bands, k·p interpolation between the k-points): 59 s on 4 vCPUs (Intel Xeon)."]}}